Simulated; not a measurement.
{"formula": "Ti2RhIrSb2", "space_group": "Pm", "property": "Bader charges", "method": {"name": "r²SCAN, with Bader's analysis of the density", "program": "our DFT code", "known_error": "In our tests on over 100 crystals, our DFT code's and VASP's mean charges of an element differed by 0.01 e in the median, and by about 0.3 e at most, in perchlorates, where our DFT code's match a calculation with all the electrons."}, "notes": ["Sites are numbered by element in the order of the structure's list, and are given only where an element's atoms differ by 0.05 e or more.", "A Bader charge is not an oxidation state: in a salt it's usually smaller, and in an alloy it also counts how the atoms share the space.", "Our own script averages the atoms' charges, and gives any maximum of the density on a bond between two like atoms of a non-metal or metalloid to those atoms.", "The values leave out spin–orbit coupling."], "caution": "The crystal's structure or ground state is in some doubt; see the notes after the results.", "values": {"mean_charges_e": {"Ti": 1.49, "Rh": -1.33, "Ir": -1.68, "Sb": 0.01}, "charges_of_unlike_sites_e": {"Sb1": 0.02, "Sb2": -0.08, "Sb3": 0.1, "Sb4": 0.01, "Sb5": 0.19, "Sb6": 0.01, "Sb7": -0.07, "Sb8": -0.08}, "mean_basin_volumes_Å3": {"Ti": 10.9, "Rh": 21.7, "Ir": 24.6, "Sb": 23.3}}, "structure": {"cell": {"a": 7.498, "b": 4.329, "c": 14.353, "beta": 100.02}, "sites": [["Ti", "1a", 0, 0, 0], ["Ti", "1a", 0.2494, 0, 0.7491], ["Ti", "1a", 0.4991, 0, 0.4988], ["Ti", "1a", 0.7495, 0, 0.2492], ["Ti", "1b", 0.001, 0.5, 0.4997], ["Ti", "1b", 0.2507, 0.5, 0.2496], ["Ti", "1b", 0.5008, 0.5, 0.0001], ["Ti", "1b", 0.7509, 0.5, 0.7496], ["Rh", "1a", 0.0626, 0, 0.1875], ["Rh", "1a", 0.5629, 0, 0.6869], ["Rh", "1a", 0.8127, 0, 0.4366], ["Rh", "1b", 0.5631, 0.5, 0.1875], ["Ir", "1a", 0.3126, 0, 0.9371], ["Ir", "1b", 0.0624, 0.5, 0.6869], ["Ir", "1b", 0.3123, 0.5, 0.4367], ["Ir", "1b", 0.8128, 0.5, 0.937], ["Sb", "1a", 0.1226, 0, 0.3737], ["Sb", "1a", 0.3754, 0, 0.1258], ["Sb", "1a", 0.6246, 0, 0.8735], ["Sb", "1a", 0.8725, 0, 0.6232], ["Sb", "1b", 0.1256, 0.5, 0.8747], ["Sb", "1b", 0.3777, 0.5, 0.6251], ["Sb", "1b", 0.6274, 0.5, 0.3744], ["Sb", "1b", 0.8758, 0.5, 0.1258]], "relaxed_in": "r²SCAN", "starting_structure": "a calculated one from the Open Quantum Materials Database"}, "ground_state": {"method": "r²SCAN", "program": "our DFT code", "energy_above_hull_meV_per_atom": 0, "magnetic_order": "none"}, "notes_on_the_results": {"notes": ["The remaining notes are on the crystal's structure and ground state.", "Without spin–orbit coupling, a narrow gap in r²SCAN of a compound of Sb, Te, Hg or Tl can be too wide as well as too narrow."]}, "run_times": {"this_property": ["Our DFT code, r²SCAN single point with Bader charges (24 atoms, 100 k-points): 73 s on 16 vCPUs (AMD EPYC)."]}}